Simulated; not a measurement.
{"formula": "BaMg6Au3", "space_group": "P2_1/m", "property": "electric field gradients and quadrupole couplings", "method": {"name": "r²SCAN", "program": "dft", "known_error": "These runs use's own PAW data, which differ from the ground state's."}, "notes": ["The gradients are for atoms at rest. Vzz is the tensor's principal value of largest size. A coupling is the size of eQVzz/h, for the isotope's tabulated quadrupole moment Q (Stone, IAEA, INDC(NDS)-0833, 2021). A site's number counts its element's sites in the structure's order.", "Spin–orbit coupling is left out, which can move the gradients at and beside Au. In our tests it moved some heavy elements' by next to nothing, and Bi's in Bi₂Se₃ by over half."], "caution": "Some of these results are doubtful; see the notes after them.", "structure": {"cell": {"a": 9.949, "b": 4.388, "c": 10.858, "beta": 97.44}, "sites": [["Ba", "2e", 0.0761, 0.25, 0.2097], ["Mg", "2e", 0.0921, 0.25, 0.5755], ["Mg", "2e", 0.3748, 0.25, 0.4816], ["Mg", "2e", 0.4446, 0.25, 0.9047], ["Mg", "2e", 0.6217, 0.25, 0.7079], ["Mg", "2e", 0.6756, 0.25, 0.2953], ["Mg", "2e", 0.7393, 0.25, 0.0091], ["Au", "2e", 0.1844, 0.25, 0.8274], ["Au", "2e", 0.4101, 0.25, 0.1506], ["Au", "2e", 0.8038, 0.25, 0.5386]], "relaxed_in": "r²SCAN", "starting_structure": "a calculated one from the Alexandria database"}, "values": {"sites": {"Ba": {"Vzz_1e21_V_per_m2": -6.9, "asymmetry": 0.22, "isotope": "137Ba", "quadrupole_coupling_size_MHz": 39.4, "highest_NQR_line_MHz": 19.8}, "Mg1": {"Vzz_1e21_V_per_m2": 0.32, "asymmetry": 0.95, "isotope": "25Mg", "quadrupole_coupling_size_MHz": 1.55, "highest_NQR_line_MHz": 0.414}, "Mg2": {"Vzz_1e21_V_per_m2": 1.07, "asymmetry": 0.66, "isotope": "25Mg", "quadrupole_coupling_size_MHz": 5.15, "highest_NQR_line_MHz": 1.44}, "Mg3": {"Vzz_1e21_V_per_m2": 0.39, "asymmetry": 0.64, "isotope": "25Mg", "quadrupole_coupling_size_MHz": 1.88, "highest_NQR_line_MHz": 0.529}, "Mg4": {"Vzz_1e21_V_per_m2": 1.76, "asymmetry": 0.47, "isotope": "25Mg", "quadrupole_coupling_size_MHz": 8.47, "highest_NQR_line_MHz": 2.44}, "Mg5": {"Vzz_1e21_V_per_m2": -1.29, "asymmetry": 0.1, "isotope": "25Mg", "quadrupole_coupling_size_MHz": 6.2, "highest_NQR_line_MHz": 1.86}, "Mg6": {"Vzz_1e21_V_per_m2": 1.66, "asymmetry": 0.13, "isotope": "25Mg", "quadrupole_coupling_size_MHz": 7.99, "highest_NQR_line_MHz": 2.39}, "Au1": {"Vzz_1e21_V_per_m2": 11.8, "asymmetry": 0.36, "Vzz_axis": "along a", "isotope": "197Au", "quadrupole_coupling_size_MHz": 156, "highest_NQR_line_MHz": 79.7}, "Au2": {"Vzz_1e21_V_per_m2": 9.59, "asymmetry": 0.24, "Vzz_axis": "along a", "isotope": "197Au", "quadrupole_coupling_size_MHz": 127, "highest_NQR_line_MHz": 64.0}, "Au3": {"Vzz_1e21_V_per_m2": -4.27, "asymmetry": 0.66, "Vzz_axis": "at 15° to its shortest bond (to Mg)", "isotope": "197Au", "quadrupole_coupling_size_MHz": 56.4, "highest_NQR_line_MHz": 30.2}}}, "ground_state": {"method": "r²SCAN", "program": "dft", "energy_above_hull_meV_per_atom": 58, "magnetic_order": "none"}, "notes_on_the_results": {"notes": ["At Au2, a coarser mesh of k-points changes the gradient by 12%.", "At Au3, a coarser mesh of k-points changes the gradient by 19%.", "By Löwdin's projections in the DFT code, Au1's d orbitals hold 9.81 electrons, and dxy + dx²−y² − (dxz + dyz)/2 − dz² is +0.01, with z along the axis of Vzz; Au2's d orbitals hold 9.82 electrons, and dxy + dx²−y² − (dxz + dyz)/2 − dz² is 0.00, with z along the axis of Vzz; Au3's d orbitals hold 9.81 electrons, and dxy + dx²−y² − (dxz + dyz)/2 − dz² is 0.00, with z along the axis of Vzz. These counts move charge from anions to cations, so they compare only between sites with like neighbours, and to about 0.03 electron. A positive imbalance makes Vzz more positive, but uneven p orbitals, which aren't counted, often outweigh it.", "The gradient at Au1, Au2 and Au3 is less sure than the known error says. Those of linear gold(I) were 11 to 38% too small, and those of square-planar gold(III) up to 1.9 mm/s off, most of all where the measured one is near zero.", "At Ba, Mg1, Mg2, Mg3, Mg4, Mg5 and Mg6, a coarser mesh of k-points may change the gradient by up to a quarter, or by 0.04 × 10²¹ V/m² where it is small.", "Where the asymmetry is near 1, Vzz's sign and axis say little."]}, "run_times": {"this_property": ["r²SCAN single point with electric field gradients (20 atoms, 420 k-points): 51 s on 16 vCPUs (Intel Xeon).", "r²SCAN single point with electric field gradients on a coarser k-mesh as a check (20 atoms, 180 k-points): 3.0 min on 4 vCPUs (Intel Xeon).", "r²SCAN single point (20 atoms, 180 k-points): 60 s on 16 vCPUs (Intel Xeon).", "Together these used 42 vCPU-minutes."]}}